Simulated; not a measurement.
{"formula": "EuB6", "space_group": "Pm-3m", "property": "the elastic constants, and the bulk, shear and Young's moduli, in a hybrid", "method": {"name": "small strains in a hybrid, starting from the crystal as relaxed in r²SCANh", "program": "dft", "run_in": "r²SCANh", "in_general": "The crystal is strained slightly along each independent direction, in the hybrid that relaxed it and its own magnetic order. Each cell's atoms are relaxed on a coarse k-mesh, and r²SCAN's change of stress on a fine one corrects for that, except in a magnetic or correlated insulator, or where a strain nearly closes r²SCAN's gap. The moduli are Hill's means at 0 K. The DFT code relaxes the crystal and each strained cell's atoms, and gives the stresses. Our own scripts combine them and fit the constants."}, "caution": "Some of these results are doubtful; see the notes after them.", "structure": {"cell": {"a": 4.161}, "sites": [["Eu", "1a", 0, 0, 0], ["B", "6f", 0.2025, 0.5, 0.5]], "relaxed_in": "r²SCANh", "starting_structure": "a measured one from the Crystallography Open Database"}, "values": {"bulk_modulus_in_GPa": 157, "shear_modulus_in_GPa": 118, "Young's_modulus_in_GPa": 284}, "notes_on_the_results": {"notes": ["The DFT code strained the relaxed crystal in r²SCANh. Its largest moment is 6.83 μB. Its stresses are corrected for a coarse k-mesh by runs of r²SCAN. r²SCAN has next to no gap there, so that correction is rough. With unscreened exchange a metal's shear constants may be further off.", "Elastic constants in GPa (atoms relaxed under strains of about 2%): C₁₁ = 454, C₁₂ = 8.6, C₄₄ = 75.4.", "A polycrystal, by Hill's mean: bulk modulus 157 GPa, shear modulus 118 GPa, Young's modulus 284 GPa, Poisson's ratio 0.20.", "With 500 k-points on the coarse mesh in place of 256, the bulk and shear moduli are 156 and 119 GPa, and single strains' stiffnesses move by up to 2%.", "Held at the hybrid's lattice and not its own, and with its atoms relaxed, r²SCAN gives a bulk modulus of 154 GPa and a shear modulus of 115 GPa."], "on_the_method": {"caveats": ["The DFT code strained the relaxed crystal in r²SCANh. Its largest moment is 6.83 μB. Its stresses are corrected for a coarse k-mesh by runs of r²SCAN.", "r²SCAN has next to no gap there, so that correction is rough. With unscreened exchange a metal's shear constants may be further off.", "With 500 k-points on the coarse mesh in place of 256, the bulk and shear moduli are 156 and 119 GPa, and single strains' stiffnesses move by up to 2%."]}}, "run_times": {"this_calculation": ["r²SCAN relaxation in a fixed cell for the elastic constants, 3 runs (7 atoms, 16×16×16 k-mesh, spin-polarised): from 20 s (3 steps) to 2.1 min (5 steps) on 16 vCPUs (AMD EPYC), summing to 4.3 min.", "r²SCANh relaxation in a fixed cell for the elastic constants, 3 runs (7 atoms, 256 k-points, spin-polarised): from 52 s (3 steps) to 4.1 min (4 steps) on 16 vCPUs, summing to 7.6 min.", "r²SCAN single point for the elastic constants, 6 runs (7 atoms, spin-polarised): from 6 s (256 k-points) to 42 s (16×16×16 k-mesh) on 4 vCPUs (Intel Xeon), summing to 2.0 min.", "r²SCAN single point for the elastic constants, 2 runs (7 atoms, 16×16×16 k-mesh, spin-polarised): 20 to 46 s each on 16 vCPUs.", "r²SCANh single point for the elastic constants, 2 runs (7 atoms, 500 k-points, spin-polarised): 1.9 to 2.4 min each on 16 vCPUs.", "Together these used 4.8 vCPU-hours."]}}